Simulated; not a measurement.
{"formula": "LiCr5Te8", "space_group": "F-43m", "property": "magnetocrystalline anisotropy and orbital moments", "method": {"name": "r²SCAN with spin–orbit coupling, by second variation with a local stand-in for r²SCAN's exchange–correlation kernel in the spins' response", "program": "dft", "known_error": "We haven't tested its orbital moments against measurements."}, "notes": ["Orbital moments are means over a site's atoms, within atomic spheres, in second variation, and positive where parallel to the atom's spin.", "The finest k-mesh has 125 points, with 200 empty bands and a smearing of 0.1 eV.", "An element's sites are numbered as they come in the structure.", "The remaining notes are on the crystal's structure and ground state.", "r²SCAN+rVV10 can give a metal moments that are too large, or that the real one lacks, and can choose the wrong order.", "r²SCAN's large moments on Cr made several metals' volumes over 5% too large in our tests."], "caution": "The crystal's structure or ground state is in some doubt; see the notes after the results.", "structure": {"cell": {"a": 11.381}, "sites": [["Li", "4a", 0, 0, 0], ["Cr", "4c", 0.25, 0.25, 0.25], ["Cr", "16e", 0.6273, 0.6273, 0.6273], ["Te", "16e", 0.3838, 0.3838, 0.3838], ["Te", "16e", 0.865, 0.865, 0.865]], "relaxed_in": "r²SCAN+rVV10", "starting_structure": "a calculated one from the Alexandria database"}, "values": {"anisotropy_constant_MJ_per_m3": null, "spin_magnetisation_T": 0.47, "orbital_moments_μB": {"spins along a": {"Li": -0.002, "Cr1": -0.006, "Cr2": 0.008, "Te1": 0.011, "Te2": 0.014}}}, "ground_state": {"method": "r²SCAN+rVV10", "program": "dft", "energy_above_hull_meV_per_atom": 46, "magnetic_order": "ferromagnetic"}, "notes_on_the_results": {"notes": ["Spin–orbit coupling is added to the collinear state by second variation. In r²SCAN the spin moments within atomic spheres are Cr1 3.52, Cr2 3.19, Te1 −0.21, Te2 −0.22 μB.", "The crystal and its order are cubic, so to second order in the coupling no direction is favoured. The fourth-order constant that is left isn't calculated. In a metal it is usually some hundredths of a MJ/m³, but can be much more where an atom has a large orbital moment.", "The remaining notes are on the crystal's structure and ground state.", "Learned potentials relaxed some other structures of this formula and put them higher, and DFT didn't calculate them, so one may still be lower.", "The Cr ions lie on a symmetry axis and, by a rough count from the net moment, may have their d level partly filled, and no run started from a Jahn–Teller distortion that alternates from ion to ion. So r²SCAN+rVV10 could have missed a gap that needs such a distortion, or an order of the orbitals or charges."]}, "run_times": {"this_property": ["r²SCAN single point with force-theorem magnetic anisotropy (14 atoms, 5×5×5 k-mesh, spin-polarised): 1.9 min on 16 vCPUs (Intel Xeon)."]}}